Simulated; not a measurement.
{"step": "N2H4* → 2 NH2*", "covered_by": "(Cp)*, 3 in the cell, or 1.6 a nm²", "abbreviations": {"Cp": "cyclopentadienyl, C5H5"}, "face": "Ir(211)", "about": "Part of a network of reactions for the thermal atomic layer deposition of Ir on itself. The slab was cut from the crystal at rev-vdW-DF2's lattice (a = 3.859 Å), and is 8.5 Å thick, with its lowest 50% of atoms held. It has (111) terraces three atoms wide, between (100) steps. In rev-vdW-DF2's tests of this slab with Cl, CO and an adatom, a finer k-mesh than the energies' moved an energy of adsorption by up to 0.008 eV (0.4%), a wider cell (where the site was the same) by 0.009 eV (0.5%), and more held layers by 0.02 eV (1.2%), where the percentages are of those energies' mean size.", "method": "Plane-wave PAW DFT in our DFT code. rev-vdW-DF2 made the structures and vibrations, from starts that learned potentials proposed, and r²SCAN+rVV10, optB88-vdW and RPBE are single points on those structures. optB88-vdW is close kin to rev-vdW-DF2, so their agreement shows little. RPBE has no dispersion, so it binds large fragments too weakly, to the slab and to each other. A star marks what is adsorbed. Energies are electronic, with no zero-point energy unless they say so. PET-MAD ran with D3 dispersion. The slab is Ir120, with its lowest 60 atoms held, in a cell of 1.82 nm² by 25 Å, with a dipole correction. Its k-mesh is 2×2 shifted for structures and 2×2 shifted for energies, which are extrapolated from a Gaussian smearing of 0.2 eV. Each energy had a search for lower electronic states. rev-vdW-DF2's also tested for a magnet, and the other methods have spin only where it found one. In a bond or a structure the slab's atoms are marked (s) and the layer's (l), and z is from the slab's highest atom under the layer alone. Atoms count as bonded within 1.22 times the sum of their covalent radii plus 0.1 Å, and hollows of different stacking aren't told apart. Wavenumbers are with the slab held still, so by the reduced mass the stretch of a bond to one of its atoms is too low, by up to about half where that atom is much the lighter. The layer is held still too, so the stretch of a heavy atom's bond to one of its light atoms can be several times too low. The layer's copies are spectators, and whatever the equation names is added to them. Every structure has that same count, which stay whole on the slab but are arranged anew, and its energy is taken against the layer alone, as its own search arranged it, which needn't be the lowest way. What is added can squeeze the spectators into the rest of a small cell, which can cost more than on a wide face at this coverage. Only a metal atom that is added, bare or in a complex, may bond to spectators, and not if one of its ligands is their like. Any other bond to one counts as another species, and so as another step. Whether such a layer would form, or last at a process's temperature, isn't tested here. Each reactant and product is at its lowest found, in a cell of its own with the whole layer.", "the_layer_alone_in_rev-vdW-DF2": {"copies_by_their_bonds": {"C to 1 Ir (×5)": 3}}, "search": "The learned potential PET-MAD began 18 scans and 40 guesses with the bonds half made, tried tops in 64 further arrangements of the spectators, and refined the lowest. DFT tried 3 of its lowest paths, and a lower one may exist. Moves between sites, of the spectators too, are taken to be faster than the step.", "known_errors": ["Against 15 barriers of small molecules on Ru, Rh, Ir and NiAl, derived from measurements (three are those of functionals that match molecular beams, one of them RPBE), the mean absolute error was 0.41 eV (46% of the mean size) in rev-vdW-DF2, 0.50 (55%) in r²SCAN+rVV10, 0.35 (39%) in optB88-vdW and 0.16 (18%) in RPBE. On average rev-vdW-DF2 put the 7 from the gas 0.56 eV (77%) too low, the 5 splittings on the surface 0.29 eV (31%) too low and the 3 recombinations 0.28 eV (22%) too high. In rev-vdW-DF2, 29 differences between them of over 0.2 eV (0.87 on average) were 58% off, and 86% had the right sign. So rev-vdW-DF2 missed our pass mark (0.2 eV and 25%, with differences under 50% off and 85% right in sign). RPBE met it. Trends between faces are barely tested. No measured case had a halogen, a precursor or a large ligand, or was on Mo or a silicide.", "That check is of clean faces. Among spectators only two values were checked, water's binding among O on Ru and CO's barrier to burning among O on Rh (with 0.44 of a layer, against the measured 0.5), and the mean absolute error was 0.18 eV (20% of the mean size) in rev-vdW-DF2, 0.33 (37%) in r²SCAN+rVV10, 0.18 (21%) in optB88-vdW and 0.27 (30%) in RPBE. These are too few for a pass.", "A lower arrangement may exist. A fragment that is no step's reactant has seldom had such a start.", "Of 161 random states and tops on covered faces, a search twice as long from another seed found one lower by over 0.1 eV for 29 (18%), by 1.12 eV at most, and only a higher one for 25. It found one for 1 of the 2 that had none.", "In 14 random cases with no spin in the narrower cells, VASP's r²SCAN+rVV10 gave the saddles' heights over their two ends within 0.008 eV of this program's on average (1.0% of their mean size), and 0.04 eV at worst."], "outcome": "The top is a saddle that was converged on DFT's forces, with a negative curvature along its mode. DFT relaxations from its two sides gave the structures before and after it. Those could stop at 0.05 eV/Å, so either may be a shelf and no true minimum.", "top_above_the_reactants_eV": {"covered": {"rev-vdW-DF2": 0.19, "r²SCAN+rVV10": 0.26, "optB88-vdW": 0.16, "RPBE": 0.11, "range": "0.15 eV, 83% of their mean size (0.10 eV without RPBE)"}, "clean": {"rev-vdW-DF2": 0.19, "r²SCAN+rVV10": 0.28, "optB88-vdW": 0.16, "RPBE": 0.14}}, "top_above_the_free_molecule_eV": {"covered": {"rev-vdW-DF2": -1.44, "r²SCAN+rVV10": -1.61, "optB88-vdW": -1.41, "RPBE": -0.62, "range": "0.99 eV, 78% of their mean size (0.20 eV without RPBE)", "signs": "agree"}, "clean": {"rev-vdW-DF2": -1.89, "r²SCAN+rVV10": -2.06, "optB88-vdW": -1.86, "RPBE": -1.09}}, "top_above_the_products_eV": {"covered": {"rev-vdW-DF2": 2.68, "r²SCAN+rVV10": 2.89, "optB88-vdW": 2.68, "RPBE": 2.62, "range": "0.27 eV, 10% of their mean size (0.21 eV without RPBE)"}, "clean": {"rev-vdW-DF2": 2.61, "r²SCAN+rVV10": 2.84, "optB88-vdW": 2.6, "RPBE": 2.59}}, "reaction_energy_eV": {"covered": {"rev-vdW-DF2": -2.49, "r²SCAN+rVV10": -2.63, "optB88-vdW": -2.52, "RPBE": -2.51, "range": "0.14 eV, 6% of their mean size (0.14 eV without RPBE)", "signs": "agree"}, "clean": {"rev-vdW-DF2": -2.42, "r²SCAN+rVV10": -2.56, "optB88-vdW": -2.44, "RPBE": -2.45}}, "rise_of_the_top_from_the_clean_face_eV": {"rev-vdW-DF2": 0.45, "r²SCAN+rVV10": 0.45, "optB88-vdW": 0.45, "RPBE": 0.47, "range": "0.02 eV, 4% of their mean size (0.00 eV without RPBE)", "signs": "agree"}, "rates": {"about": "By transition-state theory, at kT/h over the highest in free energy of the top and the two sides, with no tunnelling, diffusion or count of equivalent paths. Where two fragments meet, a constant is per site, and is to be multiplied by both coverages. The adsorbate's atoms vibrate harmonically on a rigid slab, with imaginary modes and those under 50 cm⁻¹ raised to that, which understates the entropy of what is loosely bound. They leave out the layer's own vibrations and the entropy of its arrangements.", "°C": [200, 300, 400], "forward": {"rev-vdW-DF2_zero_point_change_to_the_top_eV": -0.08, "rev-vdW-DF2_prefactor_over_the_top_at_300_°C_per_s": "1.7e+13", "log10_rate_constant_per_s": {"rev-vdW-DF2": [12.0, 12.3, 12.5], "r²SCAN+rVV10": [11.3, 11.7, 12.0], "optB88-vdW": [12.4, 12.6, 12.8], "RPBE": [12.9, 13.0, 13.1], "range": [1.6, 1.3, 1.1], "range_without_RPBE": [1.1, 0.9, 0.8]}}, "backward": {"rev-vdW-DF2_zero_point_change_to_the_top_eV": -0.02, "rev-vdW-DF2_prefactor_over_the_top_at_300_°C_per_s": "1.6e+13", "log10_rate_constant_per_s": {"rev-vdW-DF2": [-15.2, -10.2, -6.7], "r²SCAN+rVV10": [-17.4, -12.0, -8.2], "optB88-vdW": [-15.1, -10.1, -6.7], "RPBE": [-14.5, -9.6, -6.2], "range": [2.9, 2.4, 2.0], "range_without_RPBE": [2.3, 1.9, 1.5]}}, "from_the_gas": {"about": "Of an ideal gas that is trapped at every collision, and then either leaves or takes this step, on 15 sites a nm². It assumes a free way to where the path begins, which may be a ready hole in the layer, so the real chance may be orders of magnitude lower.", "collisions_per_site_and_s_at_10_Pa": [14000.0, 13000.0, 12000.0], "log10_chance_per_collision_if_the_way_in_is_free": {"rev-vdW-DF2": [0.0, 0.0, 0.0], "r²SCAN+rVV10": [0.0, 0.0, 0.0], "optB88-vdW": [0.0, 0.0, 0.0], "RPBE": [0.0, 0.0, 0.0], "range": [0.0, 0.0, 0.0], "range_without_RPBE": [0.0, 0.0, 0.0]}}}, "in_rev-vdW-DF2": {"apart": {"N2H4*": "N to 1 Ir (×2)", "NH2*": "N to 2 Ir"}, "along_the_path": {"before": {"eV_against_the_top_on_the_structures_mesh": -0.18, "parting_N1–N4_Å": 1.47, "bonded": "N to 1 Ir (×2)"}, "top": {"eV_against_the_top_on_the_structures_mesh": 0.0, "parting_N1–N4_Å": 1.74, "bonded": "N to 1 Ir (×2)"}, "after": {"eV_against_the_top_on_the_structures_mesh": -1.25, "parting_N1–N4_Å": 2.95, "bonded": "N to 1 Ir (×2)"}}, "at_the_top": {"bonds_to_the_slab_Å": {"N1–Ir(s)": [2.05], "N4–Ir(s)": [2.05]}, "own_bonds_Å": {"N1–H2": 1.03, "N1–H3": 1.03, "N1–N4": 1.74, "N4–H5": 1.03, "N4–H6": 1.03}, "bader_charge_e": 0.07, "bader_charges_e": {"N1": -0.73, "H2": 0.37, "H3": 0.39, "N4": -0.72, "H5": 0.38, "H6": 0.37}, "work_function_eV": {"the_layer_alone": 4.24, "with_it": 3.62}, "wavenumbers_cm-1": "463i 29 90 219 430 440 572 613 882 950 966 1039 1451 1479 3270 3287 3375 3391", "to_the_nearest_spectators_Å": ["H5–H(l) 2.76", "H6–H(l) 2.99", "H3–H(l) 4.13"], "structure_Å": "N1 0.00 0.00 1.78; H2 -0.28 -0.53 2.61; H3 1.01 0.19 1.81; N4 -0.67 1.60 1.88; H5 -1.48 1.46 2.50; H6 0.03 2.18 2.36; Ir(s) -0.54 -0.65 -0.09; Ir(s) -1.11 2.07 -0.07; H(l) -3.03 3.71 2.10; H(l) 2.18 4.19 1.87; H(l) 5.05 0.65 2.54"}}, "notes": ["Some of the clean face's values are from a cell of another width."], "doubts": ["The barrier to getting through the layer from the gas has no estimate here, and may be what limits this step."], "run_times": ["a search for a fragment's layers with the learned potential PET-MAD (220 atoms): 7,544 s on 16 vCPUs (AMD EPYC).", "anneals by molecular dynamics, and relaxations with a learned potential, and not DFT (150 atoms): 92 s on one shared H100.", "relaxations with a learned potential, and not DFT (150 atoms): 2 s on one shared H100.", "rev-vdW-DF2 relaxation of a slab in our DFT code, 4 runs (150 atoms): 554 to 1,380 s each on 16 vCPUs (AMD EPYC).", "rev-vdW-DF2 single point on a slab in our DFT code, with a search for lower electronic states, 4 runs (150 to 156 atoms): 77 to 819 s each on 16 vCPUs (AMD EPYC, Intel Xeon).", "a search for a fragment's poses with the learned potential PET-MAD (126 atoms): 364 s on 16 vCPUs (AMD EPYC).", "a search for a step's saddles with the learned potential PET-MAD, 2 runs (126 to 156 atoms): 1,921 to 2,446 s each on 16 vCPUs (Intel Xeon).", "a search for a fragment's poses among spectators with the learned potential PET-MAD (156 atoms): 540 s on 16 vCPUs (AMD EPYC).", "rev-vdW-DF2 search for a saddle and its ends in our DFT code, with the learned potential PET-MAD choosing the steps (156 atoms): 2,840 s on 16 vCPUs (AMD EPYC).", "r²SCAN+rVV10 single point on a slab in our DFT code, with a search for lower electronic states, 2 runs (150 to 156 atoms): 228 to 275 s each on 16 vCPUs (AMD EPYC).", "optB88-vdW single point on a slab in our DFT code, with a search for lower electronic states, 2 runs (150 to 156 atoms): 132 to 316 s each on 16 vCPUs (Intel Xeon).", "RPBE single point on a slab in our DFT code, with a search for lower electronic states, 2 runs (150 to 156 atoms): 76 to 87 s each on 16 vCPUs (AMD EPYC, Intel Xeon).", "rev-vdW-DF2 force constants of an adsorbate by finite differences in our DFT code (156 atoms): 1,995 s on 16 vCPUs (AMD EPYC)."]}